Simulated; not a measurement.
{"formula": "C13H13BrN2O4", "space_group": "P-1", "property": "spin–orbit splittings at the band edges", "method": {"name": "r²SCAN with spin–orbit coupling", "program": "dft", "known_error": "In our tests on 11 semiconductors with no atom heavier than tellurium, r²SCAN's split-off energies were typically 5% under the measured ones (in Carrier and Wei, arXiv:cond-mat/0403409), while its gaps are usually too narrow, and its spin splittings have had only one test against measurement (Sakano et al., arXiv:1205.3005)."}, "notes": ["The bands, and so the gap, were made self-consistent with spin–orbit coupling, with no atom moved.", "The crystal has an inversion, which with time reversal keeps every level twofold, so no band's spins are split.", "Coordinates of k are in the reciprocal axes of the conventional cell.", "The remaining notes are on the crystal's structure and ground state.", "In a crystal of molecules, the gap in r²SCAN+rVV10 was typically 35 to 45% narrower than by G₀W₀ in our tests."], "values": {"r²SCAN_gap_without_the_coupling_eV": 2.09, "r²SCAN_gap_with_the_coupling_eV": 2.09, "valence_top_at": "zone-boundary point k = (0, 0, 0.5)", "conduction_bottom_at": "zone-boundary point k = (0, 0.5, 0)", "valence_spin_splitting_meV": 0, "valence_spin_splitting_coefficient_α_eV_Å": 0, "conduction_spin_splitting_meV": 0, "conduction_spin_splitting_coefficient_α_eV_Å": 0}, "structure": {"cell": {"a": 8.475, "b": 9.09, "c": 9.323, "alpha": 79.12, "beta": 64.31, "gamma": 77.49}, "sites": [["C", "2i", 0.0281, 0.2192, 0.192], ["C", "2i", 0.1292, 0.3181, 0.8959], ["C", "2i", 0.1378, 0.3135, 0.0427], ["C", "2i", 0.1482, 0.1069, 0.2573], ["C", "2i", 0.17, 0.1217, 0.3884], ["C", "2i", 0.2227, 0.4129, 0.7646], ["C", "2i", 0.2467, 0.4015, 0.0557], ["C", "2i", 0.247, 0.973, 0.1733], ["C", "2i", 0.298, 0.0183, 0.4459], ["C", "2i", 0.3261, 0.5014, 0.7823], ["C", "2i", 0.3421, 0.4952, 0.9255], ["C", "2i", 0.3944, 0.8746, 0.209], ["C", "2i", 0.4552, 0.9491, 0.3051], ["H", "2i", 0.0168, 0.944, 0.8824], ["H", "2i", 0.0545, 0.7033, 0.7178], ["H", "2i", 0.0477, 0.2487, 0.8835], ["H", "2i", 0.2167, 0.418, 0.6501], ["H", "2i", 0.2267, 0.8043, 0.9358], ["H", "2i", 0.2307, 0.9299, 0.5357], ["H", "2i", 0.2556, 0.3973, 0.1691], ["H", "2i", 0.3425, 0.0816, 0.506], ["H", "2i", 0.3481, 0.7676, 0.274], ["H", "2i", 0.4232, 0.5668, 0.9342], ["H", "2i", 0.459, 0.1354, 0.6506], ["H", "2i", 0.5031, 0.8446, 0.0957], ["H", "2i", 0.469, 0.9614, 0.7713], ["O", "2i", 0.0911, 0.8524, 0.8316], ["O", "2i", 0.2843, 0.8099, 0.006], ["O", "2i", 0.3708, 0.6368, 0.5365], ["O", "2i", 0.4705, 0.3326, 0.3444], ["N", "2i", 0.1921, 0.9421, 0.0746], ["N", "2i", 0.4158, 0.6086, 0.6489], ["Br", "2i", 0.0328, 0.2826, 0.5169]], "relaxed_in": "r²SCAN+rVV10", "starting_structure": "a measured one from the Crystallography Open Database"}, "ground_state": {"method": "r²SCAN+rVV10", "program": "dft", "energy_above_hull_meV_per_atom": 396, "magnetic_order": "none"}, "notes_on_the_results": {"notes": ["Without the coupling, neither edge is a threefold level that lies clear of the other bands, so no split-off energy is given.", "The remaining notes are on the crystal's structure and ground state.", "Its volume ends 6% smaller than in the measured structure from which it began. The calculation leaves out thermal and zero-point expansion."]}, "run_times": {"this_property": ["r²SCAN single point, 2 runs (66 atoms): 15 s (80 k-points) and 16 s (18 k-points) on 16 vCPUs.", "r²SCAN single point with band energies, 2 runs (66 atoms, 18 k-points): 26 s (bands at 52 k-points) and 38 s (bands at 96 k-points) on 16 vCPUs (Intel Xeon).", "r²SCAN+SOC single point with band energies (66 atoms, 18 k-points, with a search for the band edges over many further k-points): 51 s on 16 vCPUs (Intel Xeon).", "Together these used 39 vCPU-minutes."]}}